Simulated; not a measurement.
{"material": "amorphous SiO₂/largely crystalline HfO₂ with an oxide layer of 50% Ca and 50% Na", "family": "dipole layers between amorphous silica and largely crystalline hafnia", "design": {"dopant": "Na", "codopant": "Ca", "share": 50}, "added_cations_1e14_per_cm2": {"Ca": 3.63, "Na": 3.63}, "method": "Learned potentials made this structure. NEP89 quenched the two films, and PET-MAD relaxed them, and then, with every mass set to 25 u, melted the middle of the stack at 5000 K, held it at 3200 K for 4.5 ps, cooled it to 1400 K in 9 ps and then to 100 K, and relaxed it. r²SCAN at 500 eV (PAW, Γ point, dipole correction) then relaxed it for up to 12 steps, towards 0.12 eV/Å. Atoms tagged 0 stayed where the potentials put them, and those tagged 2 moved as one body. The undoped stacks' and crystalline oxides' values were calculated beforehand in the DFT code, with the same PAW files. A threshold shift is the vacuum step of a blank, which is the same stack with a layer of HfO₂, less this stack's.", "check_against_measurements": "This method missed its check: for six elements, differences between mean shifts were 0.32 V off, where 0.25 was allowed and predicting no change gives 0.44. That supports a large change's direction, and not its size. The other quantities are unchecked. No measured shift was compared for Ca. No measured shift was compared for Na.", "limits": "There is no silicon channel, gate metal or fixed charge, and the layer was put at the interface by hand. The potentials have no explicit long-range electrostatics. PET-MAD's energies favour large dipoles more than r²SCAN's do, so it probably exaggerates differences between layers. The slab's free faces can set its gap. The melt's height is fixed by an assumed volume for each oxide, which the added thickness mostly repeats.", "note": "This is one small glass. Its step scatters from glass to glass by 0.6 to 1.2 V, depending on the layer, so only the mean of many is a prediction. A state's shares are as the DFT code divides it among the atoms, and another division would give other shares.", "zero_of_the_shifts": "The blank only adds HfO₂ to HfO₂, which should shift nothing, yet its vacuum step lies 0.26 ± 0.05 V from that of the stack with no layer, for an unknown cause. So the zero of these shifts is unsure by about that much, and those from the blank were mostly more negative than the measured ones.", "threshold_shift_of_all_cells_V": {"mean": -1.185, "standard_error": 0.087, "cells": 128, "mean_from_the_stack_with_no_layer": -0.92}, "r2SCAN": {"vacuum_step_hafnia_less_silica_eV": -0.069, "slab_gap_eV": 3.699, "highest_filled_state_shares": {"O": 0.94, "Si": 0.0, "Hf": 0.04, "Na": 0.01, "Ca": 0.0}, "lowest_empty_state_shares": {"O": 0.66, "Si": 0.19, "Hf": 0.03, "Na": 0.04, "Ca": 0.08}, "threshold_shift_V": -1.102, "largest_force_left_eV_per_angstrom": 0.416, "dopants": {"Ca": {"effective_coordination_number": 4.51, "oxygen_bond_angstrom": 2.297, "share_of_its_oxygens_on_Si": 0.32, "share_of_its_oxygens_on_Hf": 0.68}, "Na": {"effective_coordination_number": 4.53, "oxygen_bond_angstrom": 2.326, "share_of_its_oxygens_on_Si": 0.42, "share_of_its_oxygens_on_Hf": 0.58}}, "Si_O_Si_bridges": 45, "oxygens_on_one_Si": 6, "O_O_bonds": 0}, "structure_from_the_learned_potentials": {"cell_angstrom": [10.5, 10.5, 28.0], "elements": "O O O O O Si Si O O O O O O O Si O O Si O O O Si Si Si Si O O Si O O O Si O Si O O O O O O O Si O O O Si O Si O O Si Si O O Si O Si O O Si Si O O O Si O Si O O Si O Si Hf Hf Hf Hf Hf O O O O Hf O O Hf O Hf Hf Hf O O O O Hf O Hf O O O O O O O O O O O O O O O Hf Hf O Hf O Hf O O O Hf O Hf O O O O Hf O Hf O Hf Hf Hf O O O O O O O O O Hf Na O O Ca O O Na Ca Na Ca Ca Na O O", "tags": "11101111001111100001111010001011000001101101100001000001001011000110000121212121212221212211122211122221221121121221221211112211111121221221221111111111111111", "positions_angstrom": [[5.008, 7.955, 11.182], [2.066, 7.452, 10.18], [2.385, 4.495, 9.783], [6.349, 4.383, 5.573], [7.048, 8.967, 9.181], [4.432, 8.787, 12.543], [0.417, 4.77, 12.65], [3.336, 5.862, 11.818], [3.03, 7.819, 5.925], [0.044, 4.913, 8.303], [10.325, 0.262, 9.862], [7.259, 3.174, 11.963], [8.384, 9.978, 11.424], [6.05, 5.371, 11.434], [2.23, 7.066, 11.742], [4.617, 9.996, 6.094], [5.6, 1.878, 5.579], [1.66, 4.864, 8.36], [2.139, 3.711, 7.327], [0.882, 6.329, 12.336], [4.669, 10.368, 12.382], [5.903, 3.788, 11.185], [2.425, 8.794, 9.282], [7.954, 4.515, 5.837], [6.133, 6.846, 10.798], [3.749, 8.804, 8.274], [10.024, 2.492, 7.259], [2.183, 3.877, 5.706], [6.112, 3.082, 9.779], [4.959, 3.397, 7.652], [0.451, 10.245, 12.477], [8.808, 3.147, 11.237], [3.728, 3.622, 5.277], [8.817, 10.15, 5.973], [9.662, 0.844, 5.242], [1.021, 2.878, 5.111], [1.15, 9.013, 8.272], [4.334, 3.495, 11.681], [6.231, 6.581, 9.188], [2.187, 6.271, 7.764], [9.638, 4.457, 11.662], [2.973, 4.389, 11.299], [5.723, 0.973, 8.052], [9.502, 8.364, 9.663], [2.703, 9.922, 10.318], [6.803, 7.678, 8.124], [1.872, 5.429, 5.298], [10.202, 9.527, 8.756], [5.679, 7.827, 6.955], [1.725, 3.784, 12.181], [5.149, 3.364, 6.025], [10.038, 2.383, 5.631], [9.385, 9.998, 7.474], [8.171, 4.303, 7.453], [5.798, 0.552, 6.47], [3.835, 1.799, 9.668], [9.48, 3.697, 8.201], [8.848, 3.365, 5.091], [9.424, 1.792, 11.902], [4.233, 8.568, 6.76], [8.124, 8.709, 10.429], [8.954, 3.103, 9.629], [7.244, 10.468, 6.09], [8.555, 5.945, 5.321], [9.135, 7.288, 6.04], [10.424, 4.399, 14.102], [5.04, 2.29, 8.806], [8.223, 7.359, 7.399], [0.26, 7.228, 6.218], [1.817, 6.752, 6.253], [8.934, 8.699, 5.238], [9.861, 0.266, 11.432], [0.985, 1.355, 22.473], [7.771, 2.9, 17.331], [3.579, 3.106, 21.388], [0.056, 8.177, 18.756], [8.828, 6.605, 21.365], [3.784, 3.075, 19.298], [2.463, 4.854, 21.092], [8.724, 4.848, 17.195], [7.708, 4.856, 21.08], [2.458, 3.086, 17.667], [4.95, 3.11, 22.861], [7.392, 10.1, 22.898], [6.244, 1.354, 22.484], [6.97, 8.686, 17.455], [3.58, 6.607, 21.385], [8.422, 10.085, 16.875], [8.826, 10.105, 21.364], [2.136, 3.103, 22.909], [3.661, 6.557, 19.289], [0.858, 6.361, 18.195], [7.069, 10.056, 15.255], [6.245, 4.855, 22.481], [10.194, 3.105, 22.84], [0.989, 4.853, 22.475], [1.488, 1.188, 17.636], [4.23, 8.71, 16.586], [1.108, 3.218, 19.23], [4.989, 1.362, 20.903], [4.99, 8.356, 20.901], [7.393, 6.605, 22.896], [2.135, 6.606, 22.902], [1.706, 8.964, 18.027], [7.709, 8.355, 21.077], [10.236, 1.359, 20.883], [8.99, 3.041, 19.173], [9.318, 1.514, 17.148], [10.237, 8.359, 20.885], [7.105, 6.772, 15.593], [3.995, 10.354, 19.047], [6.246, 8.353, 22.48], [7.851, 6.774, 17.492], [7.393, 3.106, 22.898], [0.988, 8.356, 22.472], [3.529, 4.747, 17.198], [3.578, 10.108, 21.384], [4.949, 10.108, 22.856], [9.408, 8.223, 17.121], [2.134, 10.106, 22.905], [2.963, 10.274, 17.15], [1.273, 7.741, 15.25], [5.176, 1.498, 18.717], [6.92, 0.968, 17.815], [10.195, 6.606, 22.839], [4.949, 6.607, 22.861], [9.478, 10.107, 19.026], [5.967, 8.429, 15.603], [6.224, 6.228, 18.361], [4.778, 4.992, 18.784], [5.2, 8.159, 13.787], [10.306, 4.74, 18.651], [8.826, 3.106, 21.365], [10.433, 1.493, 18.835], [2.461, 1.358, 21.09], [10.237, 4.854, 20.887], [6.117, 3.386, 18.297], [2.464, 8.359, 21.092], [4.987, 4.86, 20.902], [9.807, 10.298, 15.276], [10.193, 10.111, 22.838], [7.708, 1.355, 21.086], [7.76, 2.738, 15.31], [0.898, 9.429, 14.464], [7.932, 4.93, 14.494], [2.268, 0.06, 15.21], [3.977, 1.647, 17.081], [6.982, 1.21, 13.871], [7.562, 7.472, 11.294], [9.061, 6.587, 19.25], [0.183, 5.887, 15.743], [2.699, 6.982, 17.085], [5.191, 8.319, 18.79], [2.899, 1.071, 11.552], [10.329, 2.343, 15.318], [4.986, 10.091, 9.829], [2.812, 8.308, 12.633], [0.75, 3.846, 16.845]]}, "structure_after_r2SCAN": {"cell_angstrom": [10.5, 10.5, 28.0], "elements": "O O O O O Si Si O O O O O O O Si O O Si O O O Si Si Si Si O O Si O O O Si O Si O O O O O O O Si O O O Si O Si O O Si Si O O Si O Si O O Si Si O O O Si O Si O O Si O Si Hf Hf Hf Hf Hf O O O O Hf O O Hf O Hf Hf Hf O O O O Hf O Hf O O O O O O O O O O O O O O O Hf Hf O Hf O Hf O O O Hf O Hf O O O O Hf O Hf O Hf Hf Hf O O O O O O O O O Hf Na O O Ca O O Na Ca Na Ca Ca Na O O", "tags": "11101111001111100001111010001011000001101101100001000001001011000110000121212121212221212211122211122221221121121221221211112211111121221221221111111111111111", "positions_angstrom": [[5.078, 7.912, 11.175], [2.128, 7.444, 10.15], [2.393, 4.486, 9.76], [6.349, 4.383, 5.573], [7.065, 8.949, 9.188], [4.491, 8.777, 12.514], [0.508, 4.754, 12.597], [3.398, 5.82, 11.759], [3.03, 7.819, 5.925], [0.044, 4.913, 8.303], [10.296, 0.277, 9.833], [7.331, 3.203, 11.93], [8.443, 9.914, 11.436], [6.078, 5.33, 11.393], [2.311, 7.043, 11.706], [4.617, 9.996, 6.094], [5.6, 1.878, 5.579], [1.66, 4.864, 8.36], [2.139, 3.711, 7.327], [0.955, 6.305, 12.275], [4.626, 10.329, 12.226], [5.934, 3.745, 11.181], [2.422, 8.813, 9.282], [7.954, 4.515, 5.837], [6.173, 6.803, 10.772], [3.749, 8.804, 8.274], [10.024, 2.492, 7.259], [2.183, 3.877, 5.706], [6.137, 3.008, 9.785], [4.959, 3.397, 7.652], [0.485, 10.305, 12.444], [8.847, 3.166, 11.207], [3.728, 3.622, 5.277], [8.817, 10.15, 5.973], [9.662, 0.844, 5.242], [1.021, 2.878, 5.111], [1.15, 9.013, 8.272], [4.371, 3.454, 11.66], [6.25, 6.553, 9.156], [2.187, 6.271, 7.764], [9.716, 4.442, 11.631], [3.024, 4.349, 11.258], [5.723, 0.973, 8.052], [9.528, 8.343, 9.645], [2.631, 9.966, 10.291], [6.803, 7.678, 8.124], [1.872, 5.429, 5.298], [10.202, 9.527, 8.756], [5.679, 7.827, 6.955], [1.782, 3.738, 12.138], [5.149, 3.364, 6.025], [10.038, 2.383, 5.631], [9.385, 9.998, 7.474], [8.171, 4.303, 7.453], [5.798, 0.552, 6.47], [3.788, 1.829, 9.624], [9.48, 3.697, 8.201], [8.848, 3.365, 5.091], [9.415, 1.792, 11.882], [4.233, 8.568, 6.76], [8.156, 8.672, 10.427], [8.97, 3.09, 9.61], [7.244, 10.468, 6.09], [8.555, 5.945, 5.321], [9.135, 7.288, 6.04], [10.573, 4.457, 14.075], [5.031, 2.283, 8.805], [8.223, 7.359, 7.399], [0.26, 7.228, 6.218], [1.817, 6.752, 6.253], [8.934, 8.699, 5.238], [9.866, 0.272, 11.401], [1.16, 2.076, 22.388], [7.929, 3.632, 17.234], [3.754, 3.826, 21.304], [0.173, 8.901, 18.687], [9.003, 7.326, 21.28], [3.955, 3.794, 19.226], [2.638, 5.575, 21.008], [8.899, 5.55, 17.105], [7.883, 5.577, 20.996], [2.637, 3.807, 17.64], [5.125, 3.83, 22.777], [7.567, 10.82, 22.814], [6.419, 2.074, 22.4], [7.028, 9.341, 17.388], [3.755, 7.328, 21.301], [8.403, 10.784, 16.883], [9.001, 10.826, 21.279], [2.312, 3.824, 22.825], [3.825, 7.27, 19.188], [1.019, 7.102, 18.184], [7.078, 10.682, 15.199], [6.42, 5.576, 22.397], [10.37, 3.826, 22.755], [1.164, 5.573, 22.39], [1.583, 1.941, 17.471], [4.291, 9.416, 16.442], [1.272, 3.911, 19.184], [5.165, 2.082, 20.818], [5.165, 9.076, 20.817], [7.568, 7.326, 22.811], [2.31, 7.326, 22.817], [1.794, 9.712, 17.898], [7.884, 9.075, 20.993], [10.412, 2.079, 20.799], [9.166, 3.758, 19.09], [9.437, 2.188, 17.073], [10.412, 9.08, 20.8], [7.341, 7.475, 15.504], [4.098, 11.064, 18.933], [6.421, 9.073, 22.395], [8.023, 7.472, 17.395], [7.568, 3.827, 22.813], [1.164, 9.077, 22.388], [3.694, 5.45, 17.12], [3.753, 10.829, 21.3], [5.124, 10.829, 22.772], [9.518, 9.016, 17.051], [2.309, 10.827, 22.821], [3.084, 10.968, 17.068], [1.225, 8.258, 15.185], [5.311, 2.212, 18.644], [7.049, 1.645, 17.791], [10.371, 7.327, 22.755], [5.124, 7.328, 22.777], [9.585, 10.832, 18.988], [6.063, 9.044, 15.5], [6.392, 6.905, 18.234], [4.95, 5.708, 18.705], [5.277, 8.271, 13.796], [10.488, 5.458, 18.572], [9.001, 3.827, 21.28], [10.552, 2.212, 18.764], [2.636, 2.078, 21.005], [10.412, 5.574, 20.802], [6.26, 4.068, 18.208], [2.639, 9.08, 21.007], [5.162, 5.581, 20.817], [9.677, 11.063, 15.066], [10.368, 10.832, 22.754], [7.883, 2.075, 21.002], [7.743, 3.439, 15.312], [0.768, 9.953, 14.497], [7.926, 5.51, 14.478], [2.123, 0.701, 15.115], [4.086, 2.342, 17.005], [7.854, 1.731, 13.968], [7.625, 7.396, 11.25], [9.209, 7.314, 19.156], [0.325, 6.251, 15.464], [2.792, 7.638, 16.99], [5.276, 9.011, 18.7], [2.944, 1.087, 11.577], [10.938, 2.653, 15.466], [4.975, 10.092, 9.861], [2.91, 8.242, 12.6], [0.937, 4.57, 16.819]]}, "run_times": ["melt and quench of 2 cells with the learned potential PET-MAD, 64 runs (158 atoms): 2,185 to 5,118 s each on 4 vCPUs (AMD EPYC, Intel Xeon).", "r²SCAN relaxation, 128 runs (158 atoms): 114 to 1,376 s each on 16 vCPUs (AMD EPYC, Intel Xeon).", "HSE06 single point, 4 runs (158 atoms): 381 to 628 s each on 16 vCPUs (AMD EPYC)."]}